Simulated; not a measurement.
{"formula": "NaNi2O4", "space_group": "Pc", "property": "electric field gradients and quadrupole couplings", "method": {"name": "r²SCAN+U (U = 2.4 eV on Ni)", "program": "our DFT code", "known_error": "In our tests on 74 crystals, none a known magnet or with a U, 83 quadrupole couplings lay typically 10% from the measured ones, but small ones can be far off, and in four salts with nearly degenerate d orbitals Fe's Mössbauer splittings were mostly 1.6 to 3 times too large."}, "notes": ["The gradients are for atoms at rest. Vzz is the tensor's principal value of largest size. A coupling is the size of eQVzz/h, for the isotope's tabulated quadrupole moment Q (Stone, IAEA, INDC(NDS)-0833, 2021). A site's number counts its element's sites in the structure's order.", "The gradient at Ni1, Ni2, Ni3 and Ni4 is less sure than the known error says. In our repeats of gradients over 0.3 × 10²¹ V/m² that passed our other checks, our DFT code's and VASP's sizes differed by over a quarter at 17 of 48 sites of Ni and 12 of 44 of Ir, against 4% of all others.", "The gradients are those of the magnetic state, whose order, uneven filling of the orbitals or slight distortion can give a site a gradient or an asymmetry that the structure's symmetry forbids. Where it makes a site's atoms differ, the largest is given. An NQR line leaves out the hyperfine field of that order, which would split it.", "The remaining notes are on the crystal's structure and ground state.", "In our tests on oxides, the gap in r²SCAN with a U missed measured ones by 0.5 eV on average, and was about as often too wide as too narrow.", "r²SCAN+U can choose the wrong magnetic order, or give one to a crystal that really has none."], "caution": "Some of these results are doubtful; see the notes after them.", "values": {"sites": {"Na1": {"Vzz_1e21_V_per_m2": -1.19, "asymmetry": 0.65, "Vzz_axis": "at 30° to its shortest bond (to O)", "isotope": "23Na", "quadrupole_coupling_size_MHz": 2.99, "highest_NQR_line_MHz": 1.6}, "Na2": {"Vzz_1e21_V_per_m2": -1.35, "asymmetry": 0.39, "Vzz_axis": "at 25° to its shortest bond (to O)", "isotope": "23Na", "quadrupole_coupling_size_MHz": 3.39, "highest_NQR_line_MHz": 1.74}, "Ni1": {"Vzz_1e21_V_per_m2": -6.4, "asymmetry": 0.29, "isotope": "61Ni", "quadrupole_coupling_size_MHz": 25.1, "highest_NQR_line_MHz": 12.7}, "Ni2": {"Vzz_1e21_V_per_m2": -1.71, "asymmetry": 0.22, "isotope": "61Ni", "quadrupole_coupling_size_MHz": 6.71, "highest_NQR_line_MHz": 3.38}, "Ni3": {"Vzz_1e21_V_per_m2": 1.85, "asymmetry": 0.22, "isotope": "61Ni", "quadrupole_coupling_size_MHz": 7.23, "highest_NQR_line_MHz": 3.65}, "Ni4": {"Vzz_1e21_V_per_m2": -7.44, "asymmetry": 0.44, "isotope": "61Ni", "quadrupole_coupling_size_MHz": 29.1, "highest_NQR_line_MHz": 15.0}, "O1": {"Vzz_1e21_V_per_m2": 5.42, "asymmetry": 0.63, "isotope": "17O", "quadrupole_coupling_size_MHz": 3.36, "highest_NQR_line_MHz": 0.944}, "O2": {"Vzz_1e21_V_per_m2": -8.89, "asymmetry": 0.57, "isotope": "17O", "quadrupole_coupling_size_MHz": 5.5, "highest_NQR_line_MHz": 1.56}, "O3": {"Vzz_1e21_V_per_m2": -4.55, "asymmetry": 0.99, "isotope": "17O", "quadrupole_coupling_size_MHz": 2.82, "highest_NQR_line_MHz": 0.746}, "O4": {"Vzz_1e21_V_per_m2": -4.26, "asymmetry": 0.7, "isotope": "17O", "quadrupole_coupling_size_MHz": 2.64, "highest_NQR_line_MHz": 0.733}, "O5": {"Vzz_1e21_V_per_m2": -9.13, "asymmetry": 0.44, "isotope": "17O", "quadrupole_coupling_size_MHz": 5.65, "highest_NQR_line_MHz": 1.64}, "O6": {"Vzz_1e21_V_per_m2": -4.22, "asymmetry": 0.6, "isotope": "17O", "quadrupole_coupling_size_MHz": 2.61, "highest_NQR_line_MHz": 0.738}, "O7": {"Vzz_1e21_V_per_m2": -9.79, "asymmetry": 0.52, "isotope": "17O", "quadrupole_coupling_size_MHz": 6.06, "highest_NQR_line_MHz": 1.73}, "O8": {"Vzz_1e21_V_per_m2": -8.08, "asymmetry": 0.97, "isotope": "17O", "quadrupole_coupling_size_MHz": 5.0, "highest_NQR_line_MHz": 1.33}}}, "structure": {"cell": {"a": 5.692, "b": 4.838, "c": 12.388, "beta": 115.68}, "sites": [["Na", "2a", 0, 0.0164, 0], ["Na", "2a", 0.5023, 0.3585, 0.4978], ["Ni", "2a", 0.2585, 0.006, 0.7507], ["Ni", "2a", 0.507, 0.5023, 0.7496], ["Ni", "2a", 0.7502, -0.0006, 0.2468], ["Ni", "2a", 0.9992, 0.4968, 0.2465], ["O", "2a", 0.0833, 0.1549, 0.3347], ["O", "2a", 0.1955, 0.3152, 0.1608], ["O", "2a", 0.3299, 0.3462, 0.8324], ["O", "2a", 0.4226, 0.1692, 0.6612], ["O", "2a", 0.6143, 0.1805, 0.3421], ["O", "2a", 0.6717, 0.3363, 0.1628], ["O", "2a", 0.8185, 0.3155, 0.8383], ["O", "2a", 0.8899, 0.1743, 0.6544]], "relaxed_in": "r²SCAN+U (U = 2.4 eV on Ni)", "starting_structure": "a calculated one from the Materials Project"}, "ground_state": {"method": "r²SCAN+U", "program": "our DFT code", "energy_above_hull_meV_per_atom": 8, "magnetic_order": "ferrimagnetic"}, "notes_on_the_results": {"notes": ["Where the asymmetry is near 1, Vzz's sign and axis say little.", "The remaining notes are on the crystal's structure and ground state.", "The crystal lies 8 meV per atom above another structure of this formula, one from our own calculations in space group P2_1/m.", "Its opposed Ni moments are equal, as in an antiferromagnet, and it counts as ferrimagnetic only because no symmetry relates their sites.", "The electrons with a U may settle in several states, and this is the lowest that a search found in this cell."]}, "run_times": {"this_property": ["Our DFT code, r²SCAN+U single point with electric field gradients (28 atoms, 128 k-points, spin-polarised): 58 s on 16 vCPUs (AMD EPYC)."]}}